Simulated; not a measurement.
{"formula": "CsFe(CO3)2", "space_group": "R-3", "property": "refractive index and optical absorption", "method": {"name": "r²SCAN+U by independent particles, moved to HSE06's gap, without excitons, local fields, phonons or spin–orbit coupling", "program": "dft", "known_error": "We have no test on magnets, and in our tests on 54 other crystals with direct gaps over 1.2 eV, it missed the refractive index measured below the gap by 3% on average."}, "notes": ["In a magnet one shift for all transitions is crude, and those within an ion's own shell, which colour many such crystals, are missing.", "The onsets share the error of HSE06's gap. In our tests on 44 magnetic insulators of 3d metals, HSE06 missed the measured gap, mostly an edge of absorption, by 0.7 eV on average, and was usually too wide.", "The remaining notes are on the crystal's structure and ground state.", "In our tests on oxides, the gap in r²SCAN with a U missed measured ones by 0.5 eV on average, and was about as often too wide as too narrow.", "r²SCAN+U can choose the wrong magnetic order, or give one to a crystal that really has none."], "caution": "Some of these results are doubtful; see the notes after them.", "structure": {"cell": {"a": 4.876, "c": 20.531}, "sites": [["Cs", "3a", 0, 0, 0], ["Fe", "3b", 0, 0, 0.5], ["C", "6c", 0, 0, 0.2212], ["O", "18f", 0.0453, 0.4386, 0.8898]], "relaxed_in": "r²SCAN+U (U = 2.5 eV on Fe)", "starting_structure": "a guess, made by putting other elements into another crystal's structure, and relaxing or resizing it with learned potentials"}, "values": {"refractive_index_at_long_wavelengths": 1.74, "electronic_permittivity": 3.02, "refractive_index_at_589_nm": 1.79, "refractive_index_at_589_nm_by_polarisation": {"across c": 1.86, "along c": 1.63}, "birefringence_at_long_wavelengths": 0.201, "birefringence_at_589_nm": 0.228, "abbe_number": 18, "onset_of_direct_absorption_at_1_per_μm_eV": 3.61, "onset_above_band_gap_eV": 0.09, "onset_of_direct_absorption_at_10_per_μm_eV": 3.73, "direct_absorption_at_589_nm_per_μm": 0, "efficiency_of_an_ideal_solar_cell_0.5_μm_thick_by_direct_absorption_percent": 0.8}, "ground_state": {"method": "r²SCAN+U", "program": "dft", "energy_above_hull_meV_per_atom": 0, "magnetic_order": "antiferromagnetic"}, "notes_on_the_results": {"notes": ["Every transition is moved up by 1.12 eV, which makes the least direct gap 3.60 eV, as in HSE06. The band gap in HSE06 is 3.52 eV, and without phonons nothing is absorbed between the two.", "The transition across r²SCAN+U's least direct gap is weak: its Kane energy 2|p|²/m is 0.09 eV, as a mean over polarisations (0.13 across c and 0.02 along c). No transition at that point up to 3.0 eV higher has a mean Kane energy of 1 eV.", "Some polarisation reaches 1 per μm at 3.60 eV, and at 3.70 eV all of them do, a spread of 0.10 eV. By axis, it is first reached at 3.60 eV across c and 3.62 eV along c.", "Up to 11 eV, the mean ε₂, smoothed by 0.1 eV, has 5 peaks, of which the lowest in energy and the most prominent are 2.0 at 3.9 eV, 2.1 at 5.7 eV, 0.99 at 6.9 eV and 2.5 at 9.2 eV.", "The order of its spins splits polarisations that the given structure makes alike, so the spread of the onsets is unsure, and the birefringence may owe something to that order.", "The remaining notes are on the crystal's structure and ground state.", "A non-collinear magnetic order, of which none was calculated, is likely to be lower."]}, "run_times": {"this_property": ["HSE06 single point with band energies (20 atoms, 30 k-points, bands at 8 k-points, spin-polarised): 83 s on 16 vCPUs (Intel Xeon).", "r²SCAN+U single point with independent-particle optics (20 atoms, 196 k-points, 140 bands, k·p interpolation between the k-points, spin-polarised): 68 s on 16 vCPUs (AMD EPYC).", "r²SCAN+U single point with independent-particle optics (20 atoms, 196 k-points, 1 k-point for the optics, 39 empty bands, spin-polarised): 79 s on 16 vCPUs (Intel Xeon).", "Together these used 61 vCPU-minutes."]}}